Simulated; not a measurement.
{"material": "amorphous Si₀.₉Ho₀.₁O₁.₉₅ on Si", "family": "amorphous insulators on silicon, germanium and other cubic channels", "design": {"channel": "Si", "host": "Si", "guest": "Ho", "share": 0.1, "nitrogen": 0}, "what": "one periodic stack of amorphous Si₀.₉Ho₀.₁O₁.₉₅ and Si(001), with two interfaces", "formula": "Ho4O98Si126", "method": "A stack is periodic, with two abrupt interfaces on Si(001), and has no native oxide, interlayer, hydrogen or fixed charge. The insulator has just enough extra anions to take the electrons of the faces' cut bonds. The insulator was melted and quenched between the faces by the learned potential PET-MAD, with every mass set to 25 u, under restraints that keep the channel whole, its back bonds free of anions, the anions apart and the film unpolarised. Then r²SCAN relaxed it for up to about eight steps at one k-point, with the channel's inner planes held, and lined up the two sides by the potentials at their atoms. The insulator's edges are medians over 6 cells of the glass alone, which PET-MAD quenched and r²SCAN relaxed. They are from PBE0 with 1/ε∞ of exact exchange, in one snapshot of PET-MAD's zero-point and 300 K vibrations. The channel's edges are HSE06's at r²SCAN's lattice, with the valence edge raised as spin–orbit coupling raises r²SCAN's. The code is our DFT code, but for the channel's lattice and spin–orbit shift and the glass's ε∞, which are VASP's.", "check_against_measurements": {"summary": "This method failed its check, against internal photoemission from one group on 12 channels and photoemission from seven groups on silicon. Between channels, a change in the insulator's conduction edge over the channel's valence edge was 0.68 eV off (root mean square), where 0.5 was allowed and predicting no change gives 0.70. A change of insulator was 0.69 eV off for electrons, against 0.64, and 0.87 for holes, against 0.92. Without silica, both were about twice as far off as predicting no change. Against internal photoemission, the conduction edges of insulators other than silica lay 0.5 eV too low on silicon, on average, and 0.5 eV too high on germanium. Barriers for holes were 0.7 eV too high on average, and Al₂O₃'s and HfO₂'s on silicon 0.9 to 2.3 eV too high. Nine of the alloy channels weren't compared, SiGe among them. The channel's gap, which the barrier for electrons subtracts, is unchecked, as are the density, the permittivity and the bonds.", "properties": {}}, "known_limit": "Where our DFT code holds a lanthanide's 4f shell in the core, it uses pslibrary's PAW files with an added f projector. That projector was set by agreement with VASP, so a repeat in VASP isn't wholly independent.", "caveats": ["The potential feels no long-range field, and it sets where the ions near the interface end up, and so the interface's dipole. Melting eight pairs again in r²SCAN moved their mean barriers by up to 0.7 eV, and the standard errors leave that out.", "A stack has a gap if r²SCAN gives it over 0.3 eV at its one k-point. The others are averaged in, and the mean is unsound if they are the majority.", "The learned potential treated Ho as Y. DFT has Ho with its 4f shell in the core, so the edges leave out any 4f levels.", "By our own rule, a cell is partly crystallised if its cations' strongest Bragg peak is over half a perfect crystal's. Glassy ones have 0.15 to 0.4 of it, and some lie between.", "The hybrid's gaps of these glasses can miss those of real films by about 2 eV either way. Silica's is 9.9 eV against a measured 8.9 (Afanas'ev and Stesmans, 2000)."], "against_photoemission": "This very pair wasn't compared. In the check's SiO₂ on Si, the insulator's conduction edge over the channel's valence edge is 0.11 eV below the median of 3 series of measurements (whose values span 0.2 eV), and the barrier for holes is 1.13 eV above the median of 5 series of measurements (whose values span 0.5 eV). This design may miss by another amount.", "this_stack": {"electron_barrier_ev": 3.134, "hole_barrier_ev": 4.45, "r2scan_gap_at_one_k_point_ev": 1.223}, "mean_of_all_stacks": {"electron_barrier_ev": 2.979, "hole_barrier_ev": 4.605, "percent_with_a_gap": 50.0}, "partly_crystallised": false, "strongest_bragg_peak_of_the_cations": 0.19, "mean_atom_of_the_channel_faces": {"bonds_to_insulator_anions": 2.0, "bonds_to_insulator_cations": 0.0, "bonds_along_the_face": 0.0, "share_with_under_four_bonds": 0.0}, "largest_force_left_ev_angstrom": 0.071, "quench_ps": 13.8, "structure_from_learned_potential": {"lattice_angstrom": [[10.88, 0.0, 0.0], [0.0, 10.88, 0.0], [0.0, 0.0, 32.064]], "sites_fractional": [["Si", 0.0115, 0.03, 0.4233], ["Si", 0.2197, 0.2281, 0.4169], ["Si", 0.0073, 0.5251, 0.4254], ["Si", 0.2142, 0.7283, 0.4226], ["Si", 0.5193, 0.0196, 0.4275], ["Si", 0.7177, 0.2344, 0.4292], ["Si", 0.508, 0.5349, 0.4237], ["Si", 0.7247, 0.73, 0.4219], ["Si", 0.1128, 0.3799, 0.3813], ["Si", 0.3713, 0.1161, 0.3821], ["Si", 0.113, 0.8775, 0.3825], ["Si", 0.3646, 0.6305, 0.3806], ["Si", 0.6154, 0.3782, 0.3855], ["Si", 0.8641, 0.1338, 0.3838], ["Si", 0.6222, 0.8796, 0.3828], ["Si", 0.8673, 0.6235, 0.3807], ["Si", 0.9927, 0.251, 0.3395], ["Si", 0.2474, 0.993, 0.3394], ["Si", 0.9942, 0.7493, 0.3393], ["Si", 0.2472, 0.4973, 0.3392], ["Si", 0.4964, 0.2491, 0.341], ["Si", 0.75, 0.001, 0.3401], ["Si", 0.497, 0.7537, 0.3398], ["Si", 0.7456, 0.4934, 0.34], ["Si", 0.125, 0.125, 0.2969], ["Si", 0.375, 0.375, 0.2969], ["Si", 0.125, 0.625, 0.2969], ["Si", 0.375, 0.875, 0.2969], ["Si", 0.625, 0.125, 0.2969], ["Si", 0.875, 0.375, 0.2969], ["Si", 0.625, 0.625, 0.2969], ["Si", 0.875, 0.875, 0.2969], ["Si", 0.0, 0.0, 0.2545], ["Si", 0.25, 0.25, 0.2545], ["Si", 0.0, 0.5, 0.2545], ["Si", 0.25, 0.75, 0.2545], ["Si", 0.5, 0.0, 0.2545], ["Si", 0.75, 0.25, 0.2545], ["Si", 0.5, 0.5, 0.2545], ["Si", 0.75, 0.75, 0.2545], ["Si", 0.125, 0.375, 0.2121], ["Si", 0.375, 0.125, 0.2121], ["Si", 0.125, 0.875, 0.2121], ["Si", 0.375, 0.625, 0.2121], ["Si", 0.625, 0.375, 0.2121], ["Si", 0.875, 0.125, 0.2121], ["Si", 0.625, 0.875, 0.2121], ["Si", 0.875, 0.625, 0.2121], ["Si", 0.0, 0.25, 0.1697], ["Si", 0.25, 0.0, 0.1697], ["Si", 0.0, 0.75, 0.1697], ["Si", 0.25, 0.5, 0.1697], ["Si", 0.5, 0.25, 0.1697], ["Si", 0.75, 0.0, 0.1697], ["Si", 0.5, 0.75, 0.1697], ["Si", 0.75, 0.5, 0.1697], ["Si", 0.125, 0.125, 0.1272], ["Si", 0.375, 0.375, 0.1272], ["Si", 0.125, 0.625, 0.1272], ["Si", 0.375, 0.875, 0.1272], ["Si", 0.625, 0.125, 0.1272], ["Si", 0.875, 0.375, 0.1272], ["Si", 0.625, 0.625, 0.1272], ["Si", 0.875, 0.875, 0.1272], ["Si", 0.0006, 0.9976, 0.0894], ["Si", 0.2474, 0.257, 0.0859], ["Si", 0.0021, 0.498, 0.0836], ["Si", 0.2597, 0.7448, 0.085], ["Si", 0.5044, 0.9981, 0.083], ["Si", 0.7495, 0.2505, 0.0826], ["Si", 0.5098, 0.4949, 0.0828], ["Si", 0.7518, 0.7499, 0.0839], ["Si", 0.1315, 0.3814, 0.0393], ["Si", 0.3787, 0.137, 0.0462], ["Si", 0.1307, 0.8792, 0.0501], ["Si", 0.3932, 0.6283, 0.0408], ["Si", 0.6352, 0.3747, 0.0346], ["Si", 0.8798, 0.1151, 0.0464], ["Si", 0.6378, 0.8782, 0.0383], ["Si", 0.8815, 0.6269, 0.0416], ["Si", 0.0238, 0.2172, 0.0074], ["Si", 0.2322, 0.0252, 0.0106], ["Si", 0.0027, 0.7726, 0.0059], ["Si", 0.2838, 0.4923, 0.9985], ["Si", 0.4736, 0.2693, 0.9977], ["Si", 0.7955, 0.9754, 0.9972], ["Si", 0.5394, 0.7326, 0.9959], ["Si", 0.7564, 0.5209, 0.9934], ["O", 0.5166, 0.8104, 0.6367], ["Si", 0.0917, 0.4947, 0.7492], ["O", 0.1313, 0.4564, 0.7988], ["O", 0.4937, 0.1942, 0.9542], ["Si", 0.8262, 0.4156, 0.4961], ["Si", 0.9102, 0.346, 0.9323], ["Si", 0.9919, 0.2562, 0.7221], ["O", 0.0587, 0.6339, 0.7572], ["O", 0.5732, 0.6881, 0.746], ["Si", 0.2607, 0.075, 0.5482], ["O", 0.0487, 0.3356, 0.9105], ["Si", 0.3709, 0.8905, 0.9357], ["O", 0.3773, 0.8391, 0.5386], ["O", 0.6372, 0.7218, 0.5393], ["O", 0.7378, 0.9699, 0.5086], ["O", 0.9319, 0.6695, 0.683], ["Si", 0.3442, 0.8949, 0.4914], ["O", 0.6943, 0.5119, 0.5858], ["O", 0.8957, 0.8659, 0.9902], ["Si", 0.2044, 0.3417, 0.5584], ["O", 0.8479, 0.4682, 0.9559], ["Si", 0.474, 0.3922, 0.8554], ["O", 0.2757, 0.7897, 0.9171], ["O", 0.5029, 0.4551, 0.6393], ["O", 0.6141, 0.28, 0.6801], ["Si", 0.4436, 0.253, 0.561], ["Si", 0.9627, 0.4761, 0.5724], ["Si", 0.8855, 0.6641, 0.6364], ["O", 0.7133, 0.0822, 0.8768], ["O", 0.088, 0.7335, 0.9674], ["O", 0.2705, 0.2872, 0.7664], ["O", 0.3105, 0.9473, 0.977], ["Si", 0.2461, 0.3186, 0.7165], ["Si", 0.7697, 0.964, 0.9019], ["Si", 0.2319, 0.3485, 0.8109], ["O", 0.0735, 0.9926, 0.8162], ["O", 0.9329, 0.4702, 0.4654], ["O", 0.8617, 0.2306, 0.698], ["O", 0.1144, 0.6254, 0.4396], ["Si", 0.3826, 0.7859, 0.6566], ["O", 0.4763, 0.2475, 0.874], ["O", 0.2759, 0.2241, 0.917], ["O", 0.1678, 0.2533, 0.8427], ["O", 0.9103, 0.5249, 0.6168], ["Si", 0.791, 0.2009, 0.8624], ["O", 0.9824, 0.5967, 0.5432], ["O", 0.1248, 0.2493, 0.6971], ["Si", 0.6392, 0.5776, 0.5423], ["Si", 0.6175, 0.9707, 0.7307], ["Ho", 0.9107, 0.7599, 0.74], ["O", 0.206, 0.4641, 0.7181], ["O", 0.2433, 0.4228, 0.5176], ["O", 0.2994, 0.7569, 0.6155], ["O", 0.3805, 0.3828, 0.9869], ["O", 0.2231, 0.9718, 0.5823], ["Si", 0.3234, 0.9457, 0.7278], ["Si", 0.0798, 0.0261, 0.7655], ["O", 0.2979, 0.2997, 0.4519], ["Si", 0.2612, 0.8284, 0.574], ["O", 0.4485, 0.2921, 0.5125], ["Si", 0.6902, 0.3795, 0.7964], ["O", 0.6458, 0.6268, 0.9753], ["O", 0.2293, 0.7347, 0.8273], ["O", 0.3206, 0.9058, 0.6786], ["O", 0.8878, 0.7101, 0.8092], ["Ho", 0.6225, 0.6601, 0.9009], ["O", 0.6895, 0.9394, 0.6071], ["O", 0.8076, 0.3007, 0.8998], ["O", 0.9095, 0.9421, 0.8817], ["O", 0.435, 0.4938, 0.4664], ["O", 0.6643, 0.8901, 0.7717], ["O", 0.4721, 0.9483, 0.4716], ["O", 0.4082, 0.1063, 0.5601], ["O", 0.9315, 0.8309, 0.5275], ["O", 0.7294, 0.2633, 0.8233], ["O", 0.7431, 0.717, 0.6381], ["O", 0.5156, 0.4952, 0.8877], ["O", 0.6891, 0.8445, 0.8997], ["O", 0.6807, 0.1034, 0.7318], ["O", 0.5001, 0.4718, 0.7194], ["O", 0.1024, 0.6221, 0.8958], ["O", 0.282, 0.7931, 0.4628], ["Si", 0.5652, 0.4411, 0.5943], ["O", 0.0074, 0.9221, 0.7408], ["O", 0.6743, 0.8938, 0.6914], ["Si", 0.7185, 0.2367, 0.7137], ["O", 0.5682, 0.292, 0.5842], ["O", 0.4863, 0.7969, 0.9516], ["O", 0.9629, 0.7552, 0.6048], ["O", 0.2212, 0.0421, 0.7453], ["O", 0.8858, 0.3834, 0.5416], ["O", 0.2876, 0.8236, 0.7526], ["O", 0.0961, 0.0883, 0.8945], ["Ho", 0.6002, 0.9097, 0.5496], ["O", 0.8032, 0.7833, 0.4606], ["Si", 0.4971, 0.3733, 0.6816], ["O", 0.7961, 0.5946, 0.8775], ["O", 0.3352, 0.4154, 0.8381], ["Si", 0.5854, 0.772, 0.7882], ["O", 0.9265, 0.2519, 0.9708], ["O", 0.5016, 0.5142, 0.5539], ["O", 0.7063, 0.3407, 0.7488], ["Si", 0.4148, 0.167, 0.9116], ["O", 0.6143, 0.1292, 0.4416], ["O", 0.5522, 0.4059, 0.8119], ["Si", 0.4537, 0.6084, 0.7298], ["O", 0.7702, 0.0203, 0.9502], ["O", 0.3629, 0.6091, 0.77], ["O", 0.0107, 0.1589, 0.7598], ["O", 0.9821, 0.3979, 0.7388], ["O", 0.6111, 0.6386, 0.4363], ["O", 0.4552, 0.8047, 0.809], ["O", 0.368, 0.2977, 0.6882], ["Si", 0.3274, 0.7416, 0.792], ["Si", 0.1804, 0.6785, 0.9321], ["Si", 0.8507, 0.8939, 0.4913], ["Si", 0.3575, 0.3839, 0.4874], ["O", 0.2558, 0.5686, 0.9562], ["O", 0.7786, 0.4985, 0.8014], ["O", 0.3314, 0.325, 0.5852], ["O", 0.129, 0.1194, 0.9908], ["O", 0.1509, 0.7609, 0.5508], ["O", 0.7134, 0.5111, 0.5038], ["O", 0.9494, 0.9771, 0.4653], ["O", 0.1175, 0.1317, 0.4357], ["O", 0.7728, 0.294, 0.4723], ["O", 0.1767, 0.1968, 0.5463], ["Si", 0.663, 0.8424, 0.643], ["O", 0.2572, 0.0117, 0.5021], ["O", 0.4099, 0.0123, 0.9078], ["O", 0.4686, 0.9851, 0.7342], ["O", 0.0919, 0.4043, 0.5821], ["O", 0.3937, 0.6724, 0.6889], ["Ho", 0.0693, 0.6363, 0.8321], ["Si", 0.003, 0.0376, 0.8584], ["Si", 0.7845, 0.6229, 0.8292], ["O", 0.924, 0.1581, 0.8463], ["Si", 0.1453, 0.2296, 0.8922], ["Si", 0.0042, 0.7383, 0.5569], ["O", 0.6513, 0.6951, 0.8252]]}, "structure_after_r2scan": {"lattice_angstrom": [[10.88, 0.0, 0.0], [0.0, 10.88, 0.0], [0.0, 0.0, 32.064]], "sites_fractional": [["Si", 0.0126, 0.0288, 0.4226], ["Si", 0.2217, 0.2253, 0.417], ["Si", 0.0085, 0.5235, 0.4243], ["Si", 0.2154, 0.7267, 0.4219], ["Si", 0.5214, 0.0176, 0.4263], ["Si", 0.7195, 0.2322, 0.428], ["Si", 0.5099, 0.532, 0.4231], ["Si", 0.7258, 0.7274, 0.4209], ["Si", 0.1154, 0.3783, 0.3816], ["Si", 0.3719, 0.1147, 0.3819], ["Si", 0.1143, 0.8767, 0.3824], ["Si", 0.366, 0.6289, 0.3806], ["Si", 0.6162, 0.3765, 0.3852], ["Si", 0.8657, 0.1326, 0.3833], ["Si", 0.6235, 0.8778, 0.3822], ["Si", 0.8687, 0.6222, 0.38], ["Si", 0.9941, 0.2511, 0.3392], ["Si", 0.2476, 0.9927, 0.3391], ["Si", 0.9951, 0.7494, 0.3389], ["Si", 0.2473, 0.497, 0.339], ["Si", 0.4965, 0.2482, 0.3406], ["Si", 0.7504, 0.0006, 0.3396], ["Si", 0.497, 0.7528, 0.3394], ["Si", 0.7457, 0.4929, 0.3395], ["Si", 0.125, 0.125, 0.2969], ["Si", 0.375, 0.375, 0.2969], ["Si", 0.125, 0.625, 0.2969], ["Si", 0.375, 0.875, 0.2969], ["Si", 0.625, 0.125, 0.2969], ["Si", 0.875, 0.375, 0.2969], ["Si", 0.625, 0.625, 0.2969], ["Si", 0.875, 0.875, 0.2969], ["Si", 0.0, 0.0, 0.2545], ["Si", 0.25, 0.25, 0.2545], ["Si", 0.0, 0.5, 0.2545], ["Si", 0.25, 0.75, 0.2545], ["Si", 0.5, 0.0, 0.2545], ["Si", 0.75, 0.25, 0.2545], ["Si", 0.5, 0.5, 0.2545], ["Si", 0.75, 0.75, 0.2545], ["Si", 0.125, 0.375, 0.2121], ["Si", 0.375, 0.125, 0.2121], ["Si", 0.125, 0.875, 0.2121], ["Si", 0.375, 0.625, 0.2121], ["Si", 0.625, 0.375, 0.2121], ["Si", 0.875, 0.125, 0.2121], ["Si", 0.625, 0.875, 0.2121], ["Si", 0.875, 0.625, 0.2121], ["Si", 0.0, 0.25, 0.1697], ["Si", 0.25, 0.0, 0.1697], ["Si", 0.0, 0.75, 0.1697], ["Si", 0.25, 0.5, 0.1697], ["Si", 0.5, 0.25, 0.1697], ["Si", 0.75, 0.0, 0.1697], ["Si", 0.5, 0.75, 0.1697], ["Si", 0.75, 0.5, 0.1697], ["Si", 0.125, 0.125, 0.1272], ["Si", 0.375, 0.375, 0.1272], ["Si", 0.125, 0.625, 0.1272], ["Si", 0.375, 0.875, 0.1272], ["Si", 0.625, 0.125, 0.1272], ["Si", 0.875, 0.375, 0.1272], ["Si", 0.625, 0.625, 0.1272], ["Si", 0.875, 0.875, 0.1272], ["Si", 0.0007, 0.9963, 0.0894], ["Si", 0.2495, 0.2553, 0.0863], ["Si", 0.0024, 0.4973, 0.084], ["Si", 0.2594, 0.745, 0.085], ["Si", 0.5047, 0.9975, 0.083], ["Si", 0.7499, 0.2491, 0.0827], ["Si", 0.5086, 0.4952, 0.0826], ["Si", 0.7524, 0.7493, 0.0837], ["Si", 0.134, 0.3816, 0.0405], ["Si", 0.3775, 0.1336, 0.0458], ["Si", 0.1297, 0.8774, 0.0496], ["Si", 0.3913, 0.6284, 0.0402], ["Si", 0.6322, 0.3716, 0.0346], ["Si", 0.8792, 0.1135, 0.0462], ["Si", 0.638, 0.8783, 0.0377], ["Si", 0.882, 0.6248, 0.0414], ["Si", 0.0263, 0.2189, 0.0097], ["Si", 0.229, 0.0245, 0.01], ["Si", 0.0021, 0.7704, 0.0056], ["Si", 0.2829, 0.4911, 0.9983], ["Si", 0.4695, 0.2676, 0.9975], ["Si", 0.7971, 0.9732, 0.9967], ["Si", 0.5377, 0.7328, 0.9957], ["Si", 0.7514, 0.5193, 0.9947], ["O", 0.5173, 0.7938, 0.6403], ["Si", 0.0913, 0.4993, 0.7496], ["O", 0.1276, 0.4638, 0.7998], ["O", 0.4875, 0.1918, 0.9538], ["Si", 0.8284, 0.4119, 0.4952], ["Si", 0.9048, 0.346, 0.934], ["Si", 0.9911, 0.2607, 0.7215], ["O", 0.0586, 0.6387, 0.7565], ["O", 0.5613, 0.6932, 0.7472], ["Si", 0.2635, 0.0699, 0.548], ["O", 0.0414, 0.3363, 0.9109], ["Si", 0.3674, 0.8872, 0.9353], ["O", 0.3821, 0.8351, 0.5377], ["O", 0.6411, 0.716, 0.5403], ["O", 0.7414, 0.9634, 0.5092], ["O", 0.9405, 0.6664, 0.6808], ["Si", 0.3473, 0.8916, 0.4905], ["O", 0.6961, 0.5054, 0.5865], ["O", 0.896, 0.863, 0.9889], ["Si", 0.2077, 0.3363, 0.5583], ["O", 0.8307, 0.471, 0.9528], ["Si", 0.4703, 0.3875, 0.8546], ["O", 0.2731, 0.7853, 0.9167], ["O", 0.5016, 0.4537, 0.6398], ["O", 0.6137, 0.2828, 0.681], ["Si", 0.4465, 0.2478, 0.5614], ["Si", 0.9667, 0.4708, 0.5712], ["Si", 0.8907, 0.66, 0.6347], ["O", 0.7072, 0.0726, 0.8757], ["O", 0.0855, 0.7289, 0.9669], ["O", 0.2656, 0.2923, 0.7679], ["O", 0.3037, 0.9455, 0.9758], ["Si", 0.2447, 0.322, 0.7177], ["Si", 0.7696, 0.9578, 0.9016], ["Si", 0.2266, 0.3546, 0.8124], ["O", 0.072, 0.9972, 0.8144], ["O", 0.9334, 0.4688, 0.4643], ["O", 0.8618, 0.2351, 0.6967], ["O", 0.115, 0.6243, 0.4389], ["Si", 0.379, 0.777, 0.6569], ["O", 0.4696, 0.244, 0.8736], ["O", 0.2691, 0.221, 0.9165], ["O", 0.1585, 0.2585, 0.8427], ["O", 0.9135, 0.521, 0.6152], ["Si", 0.7831, 0.1957, 0.8642], ["O", 0.9884, 0.5908, 0.542], ["O", 0.1244, 0.2546, 0.6969], ["Si", 0.6418, 0.5714, 0.5428], ["Si", 0.6156, 0.9643, 0.7292], ["Ho", 0.9152, 0.7608, 0.7364], ["O", 0.2061, 0.4678, 0.719], ["O", 0.2479, 0.4173, 0.5177], ["O", 0.3027, 0.7497, 0.6142], ["O", 0.3778, 0.3812, 0.9856], ["O", 0.2265, 0.9654, 0.5817], ["Si", 0.3209, 0.9437, 0.7259], ["Si", 0.0791, 0.0284, 0.7637], ["O", 0.3014, 0.2911, 0.453], ["Si", 0.2656, 0.8227, 0.5729], ["O", 0.4541, 0.2886, 0.5131], ["Si", 0.6766, 0.376, 0.7965], ["O", 0.6439, 0.6261, 0.9757], ["O", 0.213, 0.7395, 0.8257], ["O", 0.3161, 0.8995, 0.6771], ["O", 0.8777, 0.7096, 0.8027], ["Ho", 0.6434, 0.6446, 0.9021], ["O", 0.6808, 0.9307, 0.6075], ["O", 0.8051, 0.2805, 0.9051], ["O", 0.9072, 0.939, 0.879], ["O", 0.4378, 0.4881, 0.4658], ["O", 0.6534, 0.8937, 0.7729], ["O", 0.4747, 0.9449, 0.4704], ["O", 0.4105, 0.1015, 0.56], ["O", 0.9373, 0.8243, 0.5254], ["O", 0.7195, 0.2816, 0.8312], ["O", 0.7481, 0.7113, 0.6371], ["O", 0.5296, 0.4889, 0.8845], ["O", 0.6968, 0.8327, 0.9019], ["O", 0.6836, 0.0941, 0.7269], ["O", 0.5009, 0.4745, 0.7205], ["O", 0.0994, 0.6202, 0.8948], ["O", 0.283, 0.7896, 0.4626], ["Si", 0.5658, 0.4371, 0.595], ["O", 0.0077, 0.9245, 0.7387], ["O", 0.6778, 0.8812, 0.6921], ["Si", 0.719, 0.2315, 0.7128], ["O", 0.5693, 0.2877, 0.5856], ["O", 0.4836, 0.797, 0.952], ["O", 0.9664, 0.7511, 0.6028], ["O", 0.2207, 0.0429, 0.7432], ["O", 0.8895, 0.379, 0.5403], ["O", 0.2861, 0.824, 0.752], ["O", 0.085, 0.0919, 0.8928], ["Ho", 0.6032, 0.9025, 0.5484], ["O", 0.8042, 0.7798, 0.4598], ["Si", 0.4963, 0.3752, 0.6829], ["O", 0.8085, 0.5893, 0.8706], ["O", 0.3288, 0.4182, 0.8412], ["Si", 0.5751, 0.7757, 0.7897], ["O", 0.9279, 0.2679, 0.9755], ["O", 0.5036, 0.5101, 0.5545], ["O", 0.7064, 0.3196, 0.7521], ["Si", 0.4083, 0.1638, 0.9113], ["O", 0.6169, 0.1264, 0.4408], ["O", 0.5339, 0.3931, 0.808], ["Si", 0.4454, 0.608, 0.7315], ["O", 0.7736, 0.0186, 0.9492], ["O", 0.3549, 0.609, 0.7718], ["O", 0.0092, 0.1606, 0.7582], ["O", 0.9821, 0.4015, 0.7391], ["O", 0.6134, 0.6356, 0.4362], ["O", 0.4447, 0.8055, 0.8107], ["O", 0.3676, 0.2998, 0.6901], ["Si", 0.3178, 0.7431, 0.7926], ["Si", 0.1779, 0.6745, 0.9316], ["Si", 0.8538, 0.8892, 0.4903], ["Si", 0.3619, 0.3781, 0.4874], ["O", 0.2517, 0.5629, 0.9552], ["O", 0.7529, 0.5035, 0.7953], ["O", 0.3339, 0.3197, 0.5853], ["O", 0.1267, 0.1204, 0.9901], ["O", 0.1561, 0.7555, 0.5493], ["O", 0.7152, 0.5062, 0.5041], ["O", 0.9495, 0.9754, 0.4645], ["O", 0.1179, 0.1306, 0.4359], ["O", 0.775, 0.2907, 0.4712], ["O", 0.1792, 0.1913, 0.5467], ["Si", 0.662, 0.8317, 0.6434], ["O", 0.2604, 0.0079, 0.5017], ["O", 0.4049, 0.0097, 0.9072], ["O", 0.4668, 0.9828, 0.7306], ["O", 0.095, 0.399, 0.5817], ["O", 0.3811, 0.6652, 0.6901], ["Ho", 0.055, 0.6396, 0.8326], ["Si", 0.9964, 0.0393, 0.8559], ["Si", 0.7758, 0.6235, 0.8236], ["O", 0.9111, 0.155, 0.843], ["Si", 0.1381, 0.2314, 0.8922], ["Si", 0.0094, 0.7326, 0.5551], ["O", 0.6454, 0.6997, 0.8262]]}, "definitions": "The barrier for holes is the channel's valence edge less the insulator's, and that for electrons is the insulator's conduction edge less the channel's. By our own rule, the glass's valence edge passes over one filled level for every 20 anions, which in oxides usually puts it 0.2 to 0.7 eV under the highest, and with nitrogen can put it further. Its conduction edge passes over up to as many empty levels that are spread over fewer than ten atoms.", "run_times": ["r²SCAN and HSE06 on the channel's crystal in our DFT code (8 atoms): 26 s on 16 vCPUs (Intel Xeon).", "melt, quench and vibrations of the glass with PET-MAD, 6 runs (115 atoms): 1,109 to 2,383 s each on 4 vCPUs (AMD EPYC, Intel Xeon).", "r²SCAN relaxation of the glass in our DFT code, 6 runs (115 atoms): 134 to 605 s each on 16 vCPUs (AMD EPYC, Intel Xeon).", "levels of the glass in our DFT code, once with HSE06 and twice with dielectric-dependent PBE0, 6 runs (115 atoms): 195 to 886 s each on 16 vCPUs (AMD EPYC, Intel Xeon).", "melt and quench of the insulator on the channel with PET-MAD, 10 runs (228 atoms): 553 to 1,497 s each on 16 vCPUs (AMD EPYC, Intel Xeon).", "r²SCAN relaxation of the stack in our DFT code, 10 runs (228 atoms): 93 to 312 s each on 16 vCPUs (AMD EPYC, Intel Xeon)."]}